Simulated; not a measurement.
{"formula": "Sc8Ni2In", "space_group": "C2/m", "property": "relaxed structure and formation energy", "method": {"name": "r²SCAN", "program": "dft", "known_error": "On alloys and other crystals with few anions or none in our tests, it missed measured formation enthalpies by 0.05 eV per atom and volumes by 1.5% on average. Its competing phases and elements may have used any of our builds. Put on one zero, their energies agreed within 0.13 meV per atom in nine of ten, but about one magnetic run in fifty ended in another state."}, "notes": ["A learned potential took the relaxation's first steps, and DFT finished it. No distortion of lower symmetry was looked for, except any that an order of spins or orbitals brings, so the crystal may be unstable against one.", "The hull is built from a list of measured and predicted phases of these elements, in the same method. Most of those were relaxed by a learned potential and then loosely by DFT, which in a few left the potential's cell as it was.", "In our tests the cohesive energies of 22 transition metals missed by 0.4 eV per atom on average, and a compound carries its elements' errors in proportion.", "The states at the Fermi level are averaged over about 0.1 eV.", "A label such as Sc1 counts that element's sites, in the structure's order.", "The formation energy is relative to hcp Sc (ferromagnetic in r²SCAN, unlike the real metal; the moments lower that metal by about 40 meV per Sc atom), ferromagnetic fcc Ni and tetragonal In.", "Our list of phases has no other structure of this formula, so none was compared.", "r²SCAN can give a metal moments that are too large, or that the real one lacks, and can choose the wrong order."], "structure": {"cell": {"a": 16.496, "b": 3.337, "c": 8.755, "beta": 99.79}, "sites": [["Sc", "4i", 0.1615, 0, 0.5161], ["Sc", "4i", 0.1763, 0, 0.8935], ["Sc", "4i", 0.3574, 0, 0.8077], ["Sc", "4i", 0.4722, 0, 0.3155], ["Ni", "4i", 0.2619, 0, 0.2772], ["In", "2a", 0, 0, 0]], "relaxed_in": "r²SCAN", "before_relaxation": {"source": "a calculated one from the Alexandria database", "space_group": "C2/m", "cell": {"a": 16.581, "b": 3.345, "c": 8.711, "beta": 99.81}, "sites": [["Sc", "4i", 0.1565, 0, 0.5106], ["Sc", "4i", 0.1774, 0, 0.8893], ["Sc", "4i", 0.358, 0, 0.8086], ["Sc", "4i", 0.4744, 0, 0.3135], ["Ni", "4i", 0.261, 0, 0.2837], ["In", "2a", 0, 0, 0]]}}, "values": {"formation_energy_eV_per_atom": -0.265, "energy_above_hull_meV_per_atom": 61, "cohesive_energy_eV_per_atom": 4.26, "band_gap_eV": 0.0, "states_at_fermi_level_per_eV_per_atom": 0.74, "unenhanced_sommerfeld_coefficient_mJ_per_K2_per_mol_of_atoms": 1.75, "density_g_per_cm3": 4.14, "volume_Å3_per_atom": 21.58, "magnetic_order": "antiferromagnetic", "kind_of_order_is_decided_in_this_method": true, "net_moment_μB_per_formula_unit": 0.0, "dimensions_of_bonding": 3, "is_polar": false, "nearest_neighbours_Å": {"Sc–Ni": 2.56, "Sc–In": 3.13, "Sc–Sc": 3.18}, "neighbours": {"Sc1": "3 Ni (2 at 2.62 and 1 at 2.88 Å) and 12 Sc at 3.26 to 3.76 Å", "Sc2": "2 Ni at 2.56 Å (81° apart), 10 Sc at 3.20 to 3.34 Å and 1 In at 3.20 Å", "Sc3": "2 Ni at 2.59 Å (80° apart), 2 In at 3.13 Å and 8 Sc at 3.18 to 3.34 Å", "Sc4": "10 Sc at 3.18 to 3.71 Å, 2 In at 3.32 Å and 1 Ni at 3.43 Å", "Ni": "9 Sc (7 at 2.56 to 2.88 and 2 at 3.42 to 3.43 Å) and 2 Ni at 3.34 Å", "In": "10 Sc (4 at 3.13, 2 at 3.20 and 4 at 3.32 Å) and 2 In at 3.34 Å [cuboctahedron]"}, "lowest_mixture_of_other_formulas": [{"formula": "Sc12Ni5In", "space_group": "Immm", "share_of_atoms": 0.654, "formation_energy_eV_per_atom": -0.371, "structure_is_from": "Alexandria"}, {"formula": "Sc3In", "space_group": "P6_3/mmc", "share_of_atoms": 0.218, "formation_energy_eV_per_atom": -0.382, "structure_is_from": "the Materials Project"}, {"formula": "Sc", "share_of_atoms": 0.127}], "energy_above_that_mixture_meV_per_atom": 61}, "run_times": {"relaxation_and_ground_state": ["The learned potential PET-OMat, first guess at the structure, which DFT may not use (11 atoms): 8 s on 4 vCPUs (AMD EPYC).", "r²SCAN single point, 2 runs (11 atoms): 36 s (192 k-points, light settings) and 58 s (60 k-points, spin-polarised) on 4 vCPUs (Intel Xeon).", "r²SCAN single point, 29 runs (spin-polarised): from 12 s (11 atoms, 192 k-points, light settings) to 3.5 min (22 atoms, 96 k-points, light settings) on 16 vCPUs, summing to 43 min.", "r²SCAN relaxation, 3 runs (spin-polarised): from 1.7 min (11 atoms, 192 k-points, 6 steps) to 3.7 min (22 atoms, 225 k-points, 5 steps) on 16 vCPUs (Intel Xeon), summing to 8.6 min.", "r²SCAN single point with band energies (22 atoms, 225 k-points, bands at 157 k-points, spin-polarised): 4.9 min on 16 vCPUs (Intel Xeon).", "Together these used 15 vCPU-hours."]}}